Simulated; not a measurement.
{"formula": "RbTlGeS3", "space_group": "C2/m", "property": "band gap", "method": {"name": "HSE06, without phonons or spin–orbit coupling, but for the values that name the coupling", "program": "dft", "known_error": "In our tests on 150 semiconductors to which it gave 1 to 4 eV, HSE06 missed the measured gap by 0.3 eV on average, and was up to about 1 eV too narrow in ionic ones."}, "notes": ["HSE06's band edges were sought on its k-mesh, at points where the ground state's bands lie at or near their edges, and where its own levels pointed to a narrower gap. So a place that symmetry doesn't fix is usually taken from those bands, and is only rough.", "The change that spin–orbit coupling makes to the gap is from HSE06 made self-consistent with it.", "Coordinates of k are in the reciprocal axes of the conventional cell."], "values": {"band_gap_eV": 2.55, "gap_type": "indirect", "valence_top_at": "zone-boundary point k = (0.5, 0.5, 0)", "conduction_bottom_at": "near k = (0, 0, 0.33)", "least_direct_gap_eV": 2.96, "least_direct_gap_at": "zone-boundary point k = (0, 0, 0.5)", "band_gap_with_spin_orbit_eV": 2.52, "least_direct_gap_with_spin_orbit_eV": 2.92}, "structure": {"cell": {"a": 12.911, "b": 6.745, "c": 9.462, "beta": 124.55}, "sites": [["Rb", "4i", 0.2035, 0, 0.8263], ["Tl", "4i", 0.4013, 0, 0.6125], ["Ge", "4i", 0.117, 0, 0.1887], ["S", "4g", 0, 0.248, 0], ["S", "4i", 0.1109, 0, 0.4126], ["S", "4i", 0.3055, 0, 0.2444]], "relaxed_in": "r²SCAN+rVV10", "starting_structure": "a calculated one from the Open Quantum Materials Database"}, "ground_state": {"method": "r²SCAN+rVV10", "program": "dft", "energy_above_hull_meV_per_atom": 0, "band_gap_eV": 2.05, "band_gap_with_spin_orbit_eV": 2.02, "magnetic_order": "none"}, "notes_on_the_results": {"notes": ["The remaining notes are on the crystal's structure and ground state.", "The crystal's relaxation began in space group P-1 with 12 atoms in the primitive cell, and ended within 0.03 Å of the higher symmetry of space group C2/m."]}, "run_times": {"this_property": ["HSE06 single point with band energies (12 atoms, 40 k-points, bands at 7 k-points): 15 s on 32 vCPUs (AMD EPYC).", "HSE06 single point with band energies (12 atoms, 12 k-points, bands at 3 k-points): 16 s on 16 vCPUs (Intel Xeon).", "HSE06+SOC single point with band energies (12 atoms, 12 k-points, bands at 3 k-points): 2.0 min on 16 vCPUs (Intel Xeon).", "Together these used 45 vCPU-minutes."]}}